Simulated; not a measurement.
{"guest": "W", "face": "Ru(10-10)", "about": "W in place of Ru, from the face inwards. That bears on whether it gathers at the face of a growing film of Ru, or is buried in it.", "method": "Plane-wave PAW DFT in VASP 6.6.1, with its usual datasets at 450 eV. rev-vdW-DF2 made the structures, from the proposals of the learned potential PET-MAD. RPBE, BEEF-vdW and r²SCAN+rVV10 are single points on those, with all lengths scaled to each one's own lattice. The face is an ideal one, in a small cell with no other defect, and energies are electronic unless they say otherwise. The slab is Ru60, 10.0 Å thick with its lowest 18 atoms held, in a cell of 0.69 nm² by 23.7 Å. Its k-mesh is 3×3 for structures and 4×4 shifted for energies, which are extrapolated from a Gaussian smearing of 0.2 eV, and have a dipole correction. The slab's runs have no spin, and each state was tested for a magnet from one start in rev-vdW-DF2. Against rev-vdW-DF2's, lengths are +0.9% in RPBE, +0.8% in BEEF-vdW, -0.3% in r²SCAN+rVV10. The guest is counted from solid W, and the atom that it replaces from solid Ru.", "search": "One Ru atom was replaced in each of 4 of its planes. At each site, PET-MAD relaxed 32 starts up to 1.5 Å off the site, and DFT the lowest one or two that stayed within 2.4 Å of it and left the other atoms on theirs. Any structure in which whole planes of the film had slid was set aside, even if lower, since these values are for the unfaulted film. The guest may be lower between the atoms, on top of the face, or where a neighbour has filled the site, none of which is sought here, and nor is any barrier.", "known_errors": ["Our check against measurements, mostly quoted ones, had only lone atoms in pure metals, with no halogen and only two on a lattice site. It added the interstitials' zero-point energies. For the deepest H's energy against the enthalpy of solution in the bulk, in 14 cases (H), rev-vdW-DF2 was off by a mean 0.11 eV (24% of their mean size), and by 21% in the changes between them, which met our mark. The first figure is 42% in RPBE, 52% in BEEF-vdW and 23% in r²SCAN+rVV10. For the face's state against the deepest, beside the enthalpy of segregation, in 15 cases (C, S, Si and H), rev-vdW-DF2 was off by a mean 0.29 eV (23% of their mean size), and by 56% in the changes between them, which missed our mark. The first figure is 25% in RPBE, 25% in BEEF-vdW and 30% in r²SCAN+rVV10. Those on a lattice site were off by 0.70 eV (50%) and 0.75 eV (79%), against measurements that we had marked beforehand as weak.", "In random samples, the differences between a case's states and tops moved by a mean 0.01 eV (1% of their mean size) and at most 0.10 eV, in 174 cases, with two more k-points each way in rev-vdW-DF2. Lone atoms' formation energies then moved by a mean 0.01 eV (1% of their mean size) and at most 0.14 eV, in 171 cases. The Bader charges' grid wasn't tested.", "Our DFT code, a second code with its own datasets, differed on the energies between states and tops by a mean 0.02 eV (1% of their mean size) and at most 0.14 eV, in 122 cases, and in r²SCAN+rVV10 by a mean 0.02 eV (1% of their mean size) and at most 0.15 eV, in 122 cases. It didn't repeat the formation energies.", "On lattice sites, a larger slab moved those differences in rev-vdW-DF2 by a mean 0.11 eV (13% of their mean size) and at most 0.53 eV, in 18 cases, and the formation energies by a mean 0.09 eV (5% of their mean size) and at most 0.59 eV, in 20 cases.", "Between the atoms, a larger slab moved those differences in rev-vdW-DF2 by a mean 0.08 eV (4% of their mean size) and at most 0.37 eV, in 9 cases, and the formation energies by a mean 0.05 eV (4% of their mean size) and at most 0.20 eV, in 9 cases.", "With three times the starts, on the same potential, 1 of 119 states and 1 of 15 tops were new or over 0.05 eV lower."], "sites": [{"site_under_the_outermost_atoms_Å": 0.0, "the_guest_lies": "in the site", "formation_energy_eV": {"rev-vdW-DF2": -0.13, "RPBE": -0.04, "BEEF-vdW": 0.01, "r²SCAN+rVV10": -0.11, "range": "0.14 eV, of values near zero", "signs": "too near zero to tell"}, "energy_over_that_at_4.6_Å_eV": {"rev-vdW-DF2": 0.12, "RPBE": 0.2, "BEEF-vdW": 0.26, "r²SCAN+rVV10": 0.1, "range": "0.16 eV, 94% of their mean size", "signs": "agree"}, "in_rev-vdW-DF2": {"move_off_the_site_Å": 0.02, "height_over_the_clean_face's_outermost_atoms_Å": 0.02, "nearest_neighbours_Å": {"Ru": [2.61, 2.61, 2.61, 2.61, 2.63, 2.63, 2.75, 2.75]}, "bader_charge_e": 0.63, "largest_move_of_a_film_atom_Å": 0.05, "it_and_its_neighbours_Å": "W 0.00 0.00 0.02; Ru -1.35 2.13 -0.68; Ru 1.35 2.13 -0.68; Ru 1.35 -2.13 -0.68; Ru -1.35 -2.13 -0.68; Ru -1.33 0.00 -2.25; Ru 1.33 0.00 -2.25; Ru 2.75 0.00 0.03; Ru -2.75 0.00 0.03"}}, {"site_under_the_outermost_atoms_Å": 0.7, "the_guest_lies": "in the site", "formation_energy_eV": {"rev-vdW-DF2": -0.46, "RPBE": -0.41, "BEEF-vdW": -0.39, "r²SCAN+rVV10": -0.44, "range": "0.07 eV, 16% of their mean size", "signs": "agree"}, "energy_over_that_at_4.6_Å_eV": {"rev-vdW-DF2": -0.2, "RPBE": -0.17, "BEEF-vdW": -0.14, "r²SCAN+rVV10": -0.24, "range": "0.10 eV, 53% of their mean size", "signs": "agree"}, "in_rev-vdW-DF2": {"move_off_the_site_Å": 0.01, "height_over_the_clean_face's_outermost_atoms_Å": -0.69, "nearest_neighbours_Å": {"Ru": [2.63, 2.63, 2.65, 2.65, 2.65, 2.65, 2.69, 2.69, 2.7, 2.7]}, "bader_charge_e": 0.74, "largest_move_of_a_film_atom_Å": 0.04, "it_and_its_neighbours_Å": "W 0.00 0.00 -0.69; Ru 0.00 2.13 -2.23; Ru 0.00 -2.13 -2.23; Ru 1.36 2.16 0.03; Ru 1.36 -2.16 0.03; Ru -1.36 2.16 0.04; Ru -1.36 -2.16 0.04; Ru -1.37 0.00 -3.01; Ru 1.37 0.00 -3.01; Ru -2.70 0.00 -0.67; Ru 2.70 0.00 -0.67"}}, {"site_under_the_outermost_atoms_Å": 3.0, "the_guest_lies": "in the site", "formation_energy_eV": {"rev-vdW-DF2": -0.44, "RPBE": -0.43, "BEEF-vdW": -0.43, "r²SCAN+rVV10": -0.41, "range": "0.03 eV, 7% of their mean size", "signs": "agree"}, "energy_over_that_at_4.6_Å_eV": {"rev-vdW-DF2": -0.18, "RPBE": -0.19, "BEEF-vdW": -0.19, "r²SCAN+rVV10": -0.21, "range": "0.03 eV, 16% of their mean size", "signs": "agree"}, "in_rev-vdW-DF2": {"move_off_the_site_Å": 0.02, "height_over_the_clean_face's_outermost_atoms_Å": -2.99, "nearest_neighbours_Å": {"Ru": [2.65, 2.65, 2.65, 2.65, 2.68, 2.68, 2.69, 2.69, 2.71, 2.72, 2.74, 2.74]}, "bader_charge_e": 0.85, "largest_move_of_a_film_atom_Å": 0.03, "it_and_its_neighbours_Å": "W 0.00 0.00 -2.99; Ru -1.36 2.14 -2.22; Ru 1.35 2.14 -2.22; Ru -1.36 -2.15 -2.22; Ru 1.35 -2.15 -2.22; Ru 0.00 2.14 -4.59; Ru 0.00 -2.14 -4.59; Ru 1.34 0.00 -0.66; Ru -1.34 0.00 -0.66; Ru 2.71 0.00 -3.00; Ru -2.72 0.00 -3.00; Ru -1.37 0.00 -5.36; Ru 1.37 0.00 -5.36"}}, {"site_under_the_outermost_atoms_Å": 4.6, "the_guest_lies": "in the site", "formation_energy_eV": {"rev-vdW-DF2": -0.26, "RPBE": -0.24, "BEEF-vdW": -0.25, "r²SCAN+rVV10": -0.2, "range": "0.06 eV, 25% of their mean size", "signs": "agree"}, "in_rev-vdW-DF2": {"move_off_the_site_Å": 0.01, "height_over_the_clean_face's_outermost_atoms_Å": -4.58, "nearest_neighbours_Å": {"Ru": [2.66, 2.66, 2.66, 2.66, 2.67, 2.67, 2.72, 2.72, 2.73, 2.73, 2.73, 2.73]}, "bader_charge_e": 0.81, "largest_move_of_a_film_atom_Å": 0.04, "it_and_its_neighbours_Å": "W 0.00 0.00 -4.58; Ru 1.36 2.14 -5.37; Ru -1.36 2.15 -5.37; Ru 1.36 -2.15 -5.37; Ru -1.36 -2.15 -5.37; Ru 0.00 -2.14 -2.98; Ru 0.00 2.14 -2.98; Ru -2.72 0.00 -4.58; Ru 2.72 0.00 -4.58; Ru 1.35 0.00 -6.96; Ru -1.35 0.00 -6.96; Ru -1.36 0.00 -2.21; Ru 1.36 0.00 -2.21"}}], "run_times": ["rev-vdW-DF2 single points on a crystal at several volumes in VASP, 2 runs (1 to 2 atoms): 370 to 403 s each on 16 vCPUs (AMD EPYC).", "RPBE single points on a crystal at several volumes in VASP, 2 runs (1 to 2 atoms): 21 to 45 s each on 16 vCPUs (AMD EPYC).", "BEEF-vdW single points on a crystal at several volumes in VASP, 2 runs (1 to 2 atoms): 228 to 384 s each on 16 vCPUs (AMD EPYC, Intel Xeon).", "r²SCAN+rVV10 single points on a crystal at several volumes in VASP, 2 runs (1 to 2 atoms): 94 to 132 s each on 16 vCPUs (AMD EPYC).", "a search with the learned potential PET-MAD, 5 runs (60 atoms): 43 to 66 s each on 16 vCPUs (AMD EPYC).", "rev-vdW-DF2 relaxation of a slab in VASP, with the learned potential PET-MAD choosing the steps, 6 runs (60 atoms): 1,116 to 1,828 s each on 16 vCPUs (AMD EPYC, Intel Xeon).", "rev-vdW-DF2 single point on a slab in VASP, with Bader's charges by critic2, 5 runs (60 atoms): 654 to 1,508 s each on 16 vCPUs (AMD EPYC, Intel Xeon).", "RPBE, BEEF-vdW and r²SCAN+rVV10 single points on a slab in VASP, 5 runs (60 atoms): 2,669 to 4,226 s each on 16 vCPUs (AMD EPYC, Intel Xeon).", "rev-vdW-DF2 test for spin in VASP, 5 runs (60 atoms): 1,815 to 9,930 s each on 16 vCPUs (AMD EPYC, Intel Xeon)."]}